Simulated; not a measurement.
{"formula": "Hf4TiRh3", "space_group": "Pmmm", "property": "Bader charges", "method": {"name": "r²SCAN, with Bader's analysis of the density", "program": "our DFT code", "known_error": "In our tests on over 100 crystals, our DFT code's and VASP's mean charges of an element differed by 0.01 e in the median, and by about 0.3 e at most, in perchlorates, where our DFT code's match a calculation with all the electrons."}, "notes": ["Sites are numbered by element in the order of the structure's list, and are given only where an element's atoms differ by 0.05 e or more.", "A Bader charge is not an oxidation state: in a salt it's usually smaller, and in an alloy it also counts how the atoms share the space.", "Our own script averages the atoms' charges, and gives any maximum of the density on a bond between two like atoms of a non-metal or metalloid to those atoms.", "Electrons between the atoms, as in an electride, count as an atom's unless the density has a maximum there.", "The values leave out spin–orbit coupling.", "The remaining notes are on the crystal's structure and ground state.", "r²SCAN can give a metal moments that are too large, or that the real one lacks, and can choose the wrong order."], "values": {"mean_charges_e": {"Hf": 1.22, "Ti": 0.54, "Rh": -1.8}, "charges_of_unlike_sites_e": {"Hf1": 0.78, "Hf2": 1.6, "Hf3": 1.25, "Rh1": -1.61, "Rh2": -1.89}, "mean_basin_volumes_Å3": {"Hf": 15.2, "Ti": 13.6, "Rh": 22.4}}, "structure": {"cell": {"a": 3.408, "b": 4.541, "c": 9.155}, "sites": [["Hf", "1a", 0, 0, 0], ["Hf", "1c", 0, 0, 0.5], ["Hf", "2r", 0, 0.5, 0.2585], ["Ti", "1f", 0.5, 0.5, 0], ["Rh", "1h", 0.5, 0.5, 0.5], ["Rh", "2s", 0.5, 0, 0.2562]], "relaxed_in": "r²SCAN", "starting_structure": "a calculated one from the Alexandria database"}, "ground_state": {"method": "r²SCAN", "program": "our DFT code", "energy_above_hull_meV_per_atom": 49, "magnetic_order": "antiferromagnetic"}, "run_times": {"this_property": ["Our DFT code, r²SCAN single point with Bader charges (16 atoms, 320 k-points, spin-polarised): 59 s on 16 vCPUs (AMD EPYC)."]}}